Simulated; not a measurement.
{"material": "amorphous Mg₀.₇Hf₀.₃O₁.₃ on 4H-SiC", "family": "amorphous insulators on GaN and silicon carbide", "design": {"channel": "4H-SiC", "host": "Mg", "guest": "Hf", "share": 0.3, "nitrogen": 0}, "what": "one periodic stack of amorphous Mg₀.₇Hf₀.₃O₁.₃ and 4H-SiC(0001), with two interfaces", "formula": "Hf14Mg33C120H24O73Si120", "method": "Quenched from the melt with the learned potential PET-MAD, and partly relaxed in r²SCAN with the channel's inner planes held. The barriers use this stack's line-up, HSE06 edges for the channel, and dielectric-dependent PBE0 edges for the vibrating glass. The channel is two mirrored halves, whose backs are capped with hydrogen and face each other across a gap.", "check_against_measurements": {"summary": "Barriers for holes were compared with 18 photoemission values from three groups, mostly of simple oxides on GaN. A change of insulator within one group's values was 0.63 eV off, against 1.03 eV for predicting no change, but among the metal oxides alone it was hardly better than predicting no change. Barriers for electrons failed the same check (1.6 eV off, no better than no change), and oxynitrides, the interface's own dipole and the other properties are unchecked.", "properties": {"barrier for holes": {"bar": "missed, with an error in a change of 0.63 eV, where 0.5 was allowed and predicting no change gives 1.03", "least_change_taken_as_resolved": "0.65 eV"}}, "failed": {"barrier for electrons": "an error in a change of 1.63 eV, against a bar of 0.50 and 1.60 for predicting no change"}}, "known_limit": "Against 12 measured cases on GaN and SiC, ten of this method's conduction edges were within about 0.8 eV, as often high as low. MgO's was about 3 eV too low, and that of an oxide of Al and Ti 1.5 eV too high. So a change in the barrier for electrons between insulators was no better than predicting none.", "caveats": ["By our own rule, a cell is partly crystallised if its cations' strongest Bragg peak is over half a perfect crystal's. Glassy ones have 0.15 to 0.4 of it, and some lie between.", "The hybrid's gaps of these glasses can miss those of real films by about 2 eV either way. Silica's is 9.9 eV against a measured 8.9 (Afanas'ev and Stesmans, 2000), and MgO's barriers on GaN are 2.3 eV for holes and 0.1 for electrons, against a measured 1.2 and 2.8 (Supardan and colleagues, 2019)."], "why_null": "On GaN, this method put the conduction edge about 3 eV too low for MgO, and 1.5 eV too high for an oxide of Al and Ti, so it gives no barrier for electrons for insulators like those.", "quench_ps": 13.8, "partly_crystallised": false, "strongest_bragg_peak_of_the_cations": 0.287, "barriers_ev": {"electrons": null, "holes": 2.543}, "r2scan_gap_at_one_k_point_ev": 2.797, "largest_force_left_ev_angstrom": 0.078, "structure_from_learned_potential": {"lattice_angstrom": [[9.228, 5.328, 0.0], [-9.228, 5.328, 0.0], [0.0, 0.0, 45.843]], "sites_fractional": [["Si", 0.0014, 0.5003, 0.5976], ["Si", 0.169, 0.837, 0.5986], ["Si", 0.0032, 0.0011, 0.5986], ["Si", 0.1693, 0.3375, 0.5988], ["Si", 0.3366, 0.67, 0.5978], ["Si", 0.3323, 0.1691, 0.5979], ["Si", 0.5013, 0.5029, 0.5978], ["Si", 0.6697, 0.8358, 0.5973], ["Si", 0.501, 0.0006, 0.5974], ["Si", 0.6684, 0.3356, 0.597], ["Si", 0.8357, 0.6695, 0.5977], ["Si", 0.8344, 0.1701, 0.5981], ["C", 0.1681, 0.6692, 0.5849], ["C", 0.3342, 0.0025, 0.5845], ["C", 0.1672, 0.1692, 0.5846], ["C", 0.3352, 0.5027, 0.584], ["C", 0.5024, 0.8355, 0.5838], ["C", 0.5005, 0.3347, 0.5844], ["C", 0.6686, 0.6683, 0.584], ["C", 0.8368, 0.0036, 0.5848], ["C", 0.6674, 0.1684, 0.5839], ["C", 0.8353, 0.5019, 0.5842], ["C", 0.0025, 0.8349, 0.5841], ["C", 0.0016, 0.3348, 0.5844], ["Si", 0.1667, 0.6671, 0.5432], ["Si", 0.3331, 0.0003, 0.543], ["Si", 0.1666, 0.1671, 0.5432], ["Si", 0.3336, 0.5004, 0.543], ["Si", 0.5003, 0.8335, 0.5427], ["Si", 0.4998, 0.3334, 0.5429], ["Si", 0.6668, 0.6669, 0.5428], ["Si", 0.8342, 0.0008, 0.5432], ["Si", 0.6667, 0.1669, 0.5428], ["Si", 0.8337, 0.5003, 0.5428], ["Si", 0.0005, 0.8336, 0.543], ["Si", 0.0003, 0.3334, 0.543], ["C", 0.1667, 0.5, 0.5292], ["C", 0.3333, 0.8333, 0.5292], ["C", 0.1667, 1.0, 0.5292], ["C", 0.3333, 0.3333, 0.5292], ["C", 0.5, 0.6667, 0.5292], ["C", 0.5, 0.1667, 0.5292], ["C", 0.6667, 0.5, 0.5292], ["C", 0.8333, 0.8333, 0.5292], ["C", 0.6667, 1.0, 0.5292], ["C", 0.8333, 0.3333, 0.5292], ["C", 0.0, 0.6667, 0.5292], ["C", 0.0, 0.1667, 0.5292], ["Si", 0.1667, 0.5, 0.4879], ["Si", 0.3333, 0.8333, 0.4879], ["Si", 0.1667, 1.0, 0.4879], ["Si", 0.3333, 0.3333, 0.4879], ["Si", 0.5, 0.6667, 0.4879], ["Si", 0.5, 0.1667, 0.4879], ["Si", 0.6667, 0.5, 0.4879], ["Si", 0.8333, 0.8333, 0.4879], ["Si", 0.6667, 1.0, 0.4879], ["Si", 0.8333, 0.3333, 0.4879], ["Si", 0.0, 0.6667, 0.4879], ["Si", 0.0, 0.1667, 0.4879], ["C", 0.1667, 0.6667, 0.4742], ["C", 0.3333, 0.0, 0.4742], ["C", 0.1667, 0.1667, 0.4742], ["C", 0.3333, 0.5, 0.4742], ["C", 0.5, 0.8333, 0.4742], ["C", 0.5, 0.3333, 0.4742], ["C", 0.6667, 0.6667, 0.4742], ["C", 0.8333, 0.0, 0.4742], ["C", 0.6667, 0.1667, 0.4742], ["C", 0.8333, 0.5, 0.4742], ["C", 0.0, 0.8333, 0.4742], ["C", 0.0, 0.3333, 0.4742], ["Si", 0.1667, 0.6667, 0.433], ["Si", 0.3333, 0.0, 0.433], ["Si", 0.1667, 0.1667, 0.433], ["Si", 0.3333, 0.5, 0.433], ["Si", 0.5, 0.8333, 0.433], ["Si", 0.5, 0.3333, 0.433], ["Si", 0.6667, 0.6667, 0.433], ["Si", 0.8333, 0.0, 0.433], ["Si", 0.6667, 0.1667, 0.433], ["Si", 0.8333, 0.5, 0.433], ["Si", 0.0, 0.8333, 0.433], ["Si", 0.0, 0.3333, 0.433], ["C", 1.0, 0.5, 0.4194], ["C", 0.1667, 0.8333, 0.4194], ["C", 0.0, 0.0, 0.4194], ["C", 0.1667, 0.3333, 0.4194], ["C", 0.3333, 0.6667, 0.4194], ["C", 0.3333, 0.1667, 0.4194], ["C", 0.5, 0.5, 0.4194], ["C", 0.6667, 0.8333, 0.4194], ["C", 0.5, 1.0, 0.4194], ["C", 0.6667, 0.3333, 0.4194], ["C", 0.8333, 0.6667, 0.4194], ["C", 0.8333, 0.1667, 0.4194], ["Si", 1.0, 0.5, 0.3781], ["Si", 0.1667, 0.8333, 0.3781], ["Si", 0.0, 0.0, 0.3781], ["Si", 0.1667, 0.3333, 0.3781], ["Si", 0.3333, 0.6667, 0.3781], ["Si", 0.3333, 0.1667, 0.3781], ["Si", 0.5, 0.5, 0.3781], ["Si", 0.6667, 0.8333, 0.3781], ["Si", 0.5, 1.0, 0.3781], ["Si", 0.6667, 0.3333, 0.3781], ["Si", 0.8333, 0.6667, 0.3781], ["Si", 0.8333, 0.1667, 0.3781], ["C", 0.1667, 0.6667, 0.3643], ["C", 0.3333, 0.0, 0.3643], ["C", 0.1667, 0.1667, 0.3643], ["C", 0.3333, 0.5, 0.3643], ["C", 0.5, 0.8333, 0.3643], ["C", 0.5, 0.3333, 0.3643], ["C", 0.6667, 0.6667, 0.3643], ["C", 0.8333, 0.0, 0.3643], ["C", 0.6667, 0.1667, 0.3643], ["C", 0.8333, 0.5, 0.3643], ["C", 0.0, 0.8333, 0.3643], ["C", 0.0, 0.3333, 0.3643], ["H", 0.1667, 0.6667, 0.341], ["H", 0.3333, 0.0, 0.341], ["H", 0.1667, 0.1667, 0.341], ["H", 0.3333, 0.5, 0.341], ["H", 0.5, 0.8333, 0.341], ["H", 0.5, 0.3333, 0.341], ["H", 0.6667, 0.6667, 0.341], ["H", 0.8333, 0.0, 0.341], ["H", 0.6667, 0.1667, 0.341], ["H", 0.8333, 0.5, 0.341], ["H", 0.0, 0.8333, 0.341], ["H", 0.0, 0.3333, 0.341], ["Si", 0.9988, 0.5046, 0.0001], ["Si", 0.164, 0.8334, 0.9991], ["Si", 0.9988, 0.9992, 0.9996], ["Si", 0.1671, 0.336, 0.0006], ["Si", 0.3329, 0.6658, 0.9988], ["Si", 0.3338, 0.1684, 0.0003], ["Si", 0.4989, 0.5019, 0.0014], ["Si", 0.6678, 0.8394, 0.0004], ["Si", 0.5, 0.0007, 0.9994], ["Si", 0.67, 0.3358, 0.0006], ["Si", 0.8328, 0.6714, 0.9985], ["Si", 0.8346, 0.1723, 0.001], ["C", 0.1679, 0.6687, 0.013], ["C", 0.3331, 0.0009, 0.0127], ["C", 0.1666, 0.1674, 0.0133], ["C", 0.3326, 0.5018, 0.0144], ["C", 0.4985, 0.8341, 0.0131], ["C", 0.5006, 0.3341, 0.0137], ["C", 0.6669, 0.671, 0.0134], ["C", 0.8345, 0.004, 0.0136], ["C", 0.6654, 0.1667, 0.014], ["C", 0.8334, 0.5045, 0.0136], ["C", 0.9995, 0.8344, 0.0137], ["C", 0.0004, 0.3377, 0.0138], ["Si", 0.167, 0.667, 0.0546], ["Si", 0.3332, 1.0, 0.0546], ["Si", 0.1667, 0.1666, 0.0548], ["Si", 0.333, 0.5006, 0.0552], ["Si", 0.4994, 0.8332, 0.0547], ["Si", 0.5, 0.3332, 0.055], ["Si", 0.6672, 0.6677, 0.0548], ["Si", 0.8336, 0.0005, 0.055], ["Si", 0.6662, 0.1664, 0.0551], ["Si", 0.8336, 0.5013, 0.0548], ["Si", 0.9998, 0.8332, 0.0547], ["Si", 0.0001, 0.3343, 0.0551], ["C", 0.1667, 0.5, 0.0685], ["C", 0.3333, 0.8333, 0.0685], ["C", 0.1667, 1.0, 0.0685], ["C", 0.3333, 0.3333, 0.0685], ["C", 0.5, 0.6667, 0.0685], ["C", 0.5, 0.1667, 0.0685], ["C", 0.6667, 0.5, 0.0685], ["C", 0.8333, 0.8333, 0.0685], ["C", 0.6667, 1.0, 0.0685], ["C", 0.8333, 0.3333, 0.0685], ["C", 0.0, 0.6667, 0.0685], ["C", 0.0, 0.1667, 0.0685], ["Si", 0.1667, 0.5, 0.1098], ["Si", 0.3333, 0.8333, 0.1098], ["Si", 0.1667, 1.0, 0.1098], ["Si", 0.3333, 0.3333, 0.1098], ["Si", 0.5, 0.6667, 0.1098], ["Si", 0.5, 0.1667, 0.1098], ["Si", 0.6667, 0.5, 0.1098], ["Si", 0.8333, 0.8333, 0.1098], ["Si", 0.6667, 1.0, 0.1098], ["Si", 0.8333, 0.3333, 0.1098], ["Si", 0.0, 0.6667, 0.1098], ["Si", 0.0, 0.1667, 0.1098], ["C", 0.1667, 0.6667, 0.1236], ["C", 0.3333, 0.0, 0.1236], ["C", 0.1667, 0.1667, 0.1236], ["C", 0.3333, 0.5, 0.1236], ["C", 0.5, 0.8333, 0.1236], ["C", 0.5, 0.3333, 0.1236], ["C", 0.6667, 0.6667, 0.1236], ["C", 0.8333, 0.0, 0.1236], ["C", 0.6667, 0.1667, 0.1236], ["C", 0.8333, 0.5, 0.1236], ["C", 0.0, 0.8333, 0.1236], ["C", 0.0, 0.3333, 0.1236], ["Si", 0.1667, 0.6667, 0.1648], ["Si", 0.3333, 0.0, 0.1648], ["Si", 0.1667, 0.1667, 0.1648], ["Si", 0.3333, 0.5, 0.1648], ["Si", 0.5, 0.8333, 0.1648], ["Si", 0.5, 0.3333, 0.1648], ["Si", 0.6667, 0.6667, 0.1648], ["Si", 0.8333, 0.0, 0.1648], ["Si", 0.6667, 0.1667, 0.1648], ["Si", 0.8333, 0.5, 0.1648], ["Si", 0.0, 0.8333, 0.1648], ["Si", 0.0, 0.3333, 0.1648], ["C", 1.0, 0.5, 0.1784], ["C", 0.1667, 0.8333, 0.1784], ["C", 0.0, 0.0, 0.1784], ["C", 0.1667, 0.3333, 0.1784], ["C", 0.3333, 0.6667, 0.1784], ["C", 0.3333, 0.1667, 0.1784], ["C", 0.5, 0.5, 0.1784], ["C", 0.6667, 0.8333, 0.1784], ["C", 0.5, 1.0, 0.1784], ["C", 0.6667, 0.3333, 0.1784], ["C", 0.8333, 0.6667, 0.1784], ["C", 0.8333, 0.1667, 0.1784], ["Si", 1.0, 0.5, 0.2197], ["Si", 0.1667, 0.8333, 0.2197], ["Si", 0.0, 0.0, 0.2197], ["Si", 0.1667, 0.3333, 0.2197], ["Si", 0.3333, 0.6667, 0.2197], ["Si", 0.3333, 0.1667, 0.2197], ["Si", 0.5, 0.5, 0.2197], ["Si", 0.6667, 0.8333, 0.2197], ["Si", 0.5, 1.0, 0.2197], ["Si", 0.6667, 0.3333, 0.2197], ["Si", 0.8333, 0.6667, 0.2197], ["Si", 0.8333, 0.1667, 0.2197], ["C", 0.1667, 0.6667, 0.2335], ["C", 0.3333, 0.0, 0.2335], ["C", 0.1667, 0.1667, 0.2335], ["C", 0.3333, 0.5, 0.2335], ["C", 0.5, 0.8333, 0.2335], ["C", 0.5, 0.3333, 0.2335], ["C", 0.6667, 0.6667, 0.2335], ["C", 0.8333, 0.0, 0.2335], ["C", 0.6667, 0.1667, 0.2335], ["C", 0.8333, 0.5, 0.2335], ["C", 0.0, 0.8333, 0.2335], ["C", 0.0, 0.3333, 0.2335], ["H", 0.1667, 0.6667, 0.2568], ["H", 0.3333, 0.0, 0.2568], ["H", 0.1667, 0.1667, 0.2568], ["H", 0.3333, 0.5, 0.2568], ["H", 0.5, 0.8333, 0.2568], ["H", 0.5, 0.3333, 0.2568], ["H", 0.6667, 0.6667, 0.2568], ["H", 0.8333, 0.0, 0.2568], ["H", 0.6667, 0.1667, 0.2568], ["H", 0.8333, 0.5, 0.2568], ["H", 0.0, 0.8333, 0.2568], ["H", 0.0, 0.3333, 0.2568], ["Mg", 0.8201, 0.5469, 0.8296], ["Hf", 0.718, 0.5906, 0.895], ["O", 0.8294, 0.3999, 0.855], ["O", 0.7479, 0.8501, 0.7887], ["O", 0.3295, 0.1705, 0.6345], ["O", 0.091, 0.3741, 0.7999], ["Mg", 0.8342, 0.835, 0.6584], ["O", 0.6677, 0.8514, 0.9639], ["O", 0.4349, 0.8558, 0.8261], ["O", 0.068, 0.1793, 0.7489], ["O", 0.4871, 0.2278, 0.8547], ["O", 0.8288, 0.1846, 0.9649], ["Mg", 0.663, 0.2434, 0.8737], ["Mg", 0.8304, 0.3584, 0.9377], ["Mg", 0.4946, 0.4064, 0.831], ["O", 0.338, 0.3744, 0.8575], ["O", 0.8711, 0.4454, 0.7983], ["O", 0.5993, 0.2533, 0.7488], ["Hf", 0.8336, 0.3345, 0.6636], ["Hf", 0.2238, 0.7432, 0.8299], ["O", 0.0142, 0.6827, 0.8518], ["Mg", 0.3444, 0.8368, 0.6654], ["O", 0.6689, 0.3381, 0.6335], ["Mg", 0.5182, 0.3495, 0.9487], ["O", 0.8317, 0.993, 0.6816], ["O", 0.8379, 0.5101, 0.68], ["Mg", 0.84, 0.8551, 0.936], ["Mg", 0.4978, 0.1626, 0.6529], ["Hf", 0.5048, 0.5232, 0.7098], ["O", 0.1986, 0.7076, 0.7873], ["Mg", 0.5145, 0.2008, 0.7084], ["O", 0.9949, 0.2825, 0.8563], ["Hf", 0.6265, 0.6536, 0.7738], ["Mg", 0.5067, 0.6826, 0.6568], ["O", 0.6759, 0.5632, 0.8534], ["O", 0.6702, 0.1217, 0.8391], ["O", 0.5328, 0.7041, 0.7379], ["O", 0.6444, 0.7023, 0.9147], ["O", 0.9978, 0.5101, 0.964], ["Mg", 0.0469, 0.5171, 0.7744], ["O", 0.8387, 0.6855, 0.9631], ["O", 0.1729, 0.8431, 0.635], ["O", 0.9504, 0.548, 0.7397], ["O", 0.1673, 0.6587, 0.6812], ["Hf", 0.3543, 0.2467, 0.8858], ["O", 0.3498, 0.0327, 0.6834], ["O", 0.507, 0.3588, 0.686], ["O", 0.3352, 0.6523, 0.9626], ["O", 0.1787, 0.3499, 0.6341], ["O", 0.1901, 0.5717, 0.8532], ["Hf", 0.0114, 0.506, 0.88], ["Hf", 0.1201, 0.8508, 0.8846], ["O", 0.6737, 0.8377, 0.6329], ["Mg", 0.3281, 0.9919, 0.9443], ["O", 0.4273, 0.6044, 0.7906], ["O", 0.5314, 0.388, 0.9076], ["Hf", 0.6937, 0.0401, 0.9371], ["Mg", 0.6699, 0.1136, 0.7547], ["Mg", 0.3267, 0.3365, 0.6591], ["O", 0.9995, 0.495, 0.6339], ["O", 0.1546, 0.1636, 0.6863], ["Mg", 0.1894, 0.5134, 0.6576], ["Mg", 0.6682, 0.0016, 0.6569], ["O", 0.3361, 0.1705, 0.9632], ["Mg", 0.4549, 0.0428, 0.8396], ["O", 0.4041, 0.3965, 0.7447], ["Mg", 0.8815, 0.0393, 0.7692], ["O", 0.6674, 0.6731, 0.6834], ["Hf", 0.9776, 0.1531, 0.7057], ["Hf", 0.2247, 0.354, 0.7699], ["O", 0.1706, 0.2083, 0.9056], ["Mg", 0.99, 0.2002, 0.8951], ["Mg", 0.7664, 0.4572, 0.7617], ["O", 0.3262, 0.2929, 0.7982], ["O", 0.8375, 0.6703, 0.6335], ["Mg", 0.6284, 0.9537, 0.8078], ["O", 0.4962, 0.499, 0.966], ["O", 0.3529, 0.5095, 0.683], ["O", 0.7946, 0.135, 0.7896], ["O", 0.9914, 0.3391, 0.6913], ["O", 0.2467, 0.9287, 0.8475], ["O", 0.2077, 0.5248, 0.747], ["O", 0.1628, 0.8328, 0.9634], ["Mg", 0.1544, 0.168, 0.9463], ["O", 0.8233, 0.1774, 0.6339], ["O", 0.5036, 0.5036, 0.6337], ["Mg", 0.0123, 0.6698, 0.6576], ["O", 0.5191, 0.8464, 0.6815], ["O", 0.6742, 0.3365, 0.9651], ["O", 0.5142, 0.9286, 0.7681], ["O", 0.8394, 0.0247, 0.9149], ["O", 0.1656, 0.3363, 0.9651], ["O", 0.0161, 0.3844, 0.913], ["Mg", 0.6602, 0.8708, 0.71], ["Mg", 0.0882, 0.5326, 0.714], ["O", 0.6555, 0.1817, 0.6821], ["O", 0.0097, 0.9892, 0.6341], ["Mg", 0.6706, 0.5093, 0.6572], ["O", 0.1366, 0.6989, 0.9054], ["O", 0.7127, 0.596, 0.74], ["O", 0.9309, 0.7927, 0.9044], ["O", 0.6809, 0.1812, 0.9123], ["O", 0.9967, 0.9992, 0.9641], ["O", 0.3414, 0.6754, 0.6335], ["Mg", 0.515, 0.6646, 0.9461], ["Hf", 0.8672, 0.2785, 0.8228], ["O", 0.5004, 0.9981, 0.9628], ["Mg", 0.1541, 0.4904, 0.9444], ["Mg", 0.1913, 0.3975, 0.839], ["Mg", 0.9919, 0.6753, 0.9399], ["O", 0.7903, 0.0501, 0.733], ["O", 0.8487, 0.5114, 0.9097], ["Mg", 0.877, 0.6496, 0.7124], ["Mg", 0.476, 0.3061, 0.7718], ["Hf", 0.1607, 0.0, 0.666], ["O", 0.2853, 0.0295, 0.9045], ["Hf", 0.3753, 0.7212, 0.7655], ["O", 0.9971, 0.8233, 0.6846], ["O", 0.6329, 0.4838, 0.7946], ["O", 0.501, 0.0005, 0.6331]]}, "structure_after_r2scan": {"lattice_angstrom": [[9.228, 5.328, 0.0], [-9.228, 5.328, 0.0], [0.0, 0.0, 45.843]], "sites_fractional": [["Si", 0.9999, 0.4969, 0.5975], ["Si", 0.1675, 0.8333, 0.5985], ["Si", 0.0019, 0.9978, 0.5985], ["Si", 0.1676, 0.3341, 0.5985], ["Si", 0.3351, 0.6669, 0.5978], ["Si", 0.3308, 0.1655, 0.5977], ["Si", 0.5, 0.4996, 0.5977], ["Si", 0.668, 0.8324, 0.5973], ["Si", 0.4996, 0.9975, 0.5974], ["Si", 0.667, 0.3323, 0.5969], ["Si", 0.8342, 0.6662, 0.5975], ["Si", 0.8329, 0.1666, 0.5979], ["C", 0.1668, 0.6661, 0.5849], ["C", 0.333, 0.9995, 0.5845], ["C", 0.166, 0.1663, 0.5846], ["C", 0.334, 0.5, 0.584], ["C", 0.5011, 0.8327, 0.5838], ["C", 0.4993, 0.3318, 0.5844], ["C", 0.6674, 0.6655, 0.584], ["C", 0.8355, 0.0005, 0.5849], ["C", 0.6661, 0.1655, 0.5838], ["C", 0.834, 0.499, 0.5842], ["C", 0.0012, 0.832, 0.5841], ["C", 0.0002, 0.3318, 0.5843], ["Si", 0.1665, 0.6666, 0.5432], ["Si", 0.3329, 0.9998, 0.5431], ["Si", 0.1663, 0.1666, 0.5432], ["Si", 0.3335, 0.5001, 0.543], ["Si", 0.5001, 0.833, 0.5429], ["Si", 0.4996, 0.3329, 0.543], ["Si", 0.6666, 0.6664, 0.5429], ["Si", 0.834, 0.0003, 0.5433], ["Si", 0.6665, 0.1663, 0.5428], ["Si", 0.8335, 0.4999, 0.5429], ["Si", 0.0003, 0.833, 0.543], ["Si", 0.0001, 0.3329, 0.543], ["C", 0.1667, 0.5, 0.5292], ["C", 0.3333, 0.8333, 0.5292], ["C", 0.1667, 1.0, 0.5292], ["C", 0.3333, 0.3333, 0.5292], ["C", 0.5, 0.6667, 0.5292], ["C", 0.5, 0.1667, 0.5292], ["C", 0.6667, 0.5, 0.5292], ["C", 0.8333, 0.8333, 0.5292], ["C", 0.6667, 1.0, 0.5292], ["C", 0.8333, 0.3333, 0.5292], ["C", 0.0, 0.6667, 0.5292], ["C", 0.0, 0.1667, 0.5292], ["Si", 0.1667, 0.5, 0.4879], ["Si", 0.3333, 0.8333, 0.4879], ["Si", 0.1667, 1.0, 0.4879], ["Si", 0.3333, 0.3333, 0.4879], ["Si", 0.5, 0.6667, 0.4879], ["Si", 0.5, 0.1667, 0.4879], ["Si", 0.6667, 0.5, 0.4879], ["Si", 0.8333, 0.8333, 0.4879], ["Si", 0.6667, 1.0, 0.4879], ["Si", 0.8333, 0.3333, 0.4879], ["Si", 0.0, 0.6667, 0.4879], ["Si", 0.0, 0.1667, 0.4879], ["C", 0.1667, 0.6667, 0.4742], ["C", 0.3333, 0.0, 0.4742], ["C", 0.1667, 0.1667, 0.4742], ["C", 0.3333, 0.5, 0.4742], ["C", 0.5, 0.8333, 0.4742], ["C", 0.5, 0.3333, 0.4742], ["C", 0.6667, 0.6667, 0.4742], ["C", 0.8333, 0.0, 0.4742], ["C", 0.6667, 0.1667, 0.4742], ["C", 0.8333, 0.5, 0.4742], ["C", 0.0, 0.8333, 0.4742], ["C", 0.0, 0.3333, 0.4742], ["Si", 0.1667, 0.6667, 0.433], ["Si", 0.3333, 0.0, 0.433], ["Si", 0.1667, 0.1667, 0.433], ["Si", 0.3333, 0.5, 0.433], ["Si", 0.5, 0.8333, 0.433], ["Si", 0.5, 0.3333, 0.433], ["Si", 0.6667, 0.6667, 0.433], ["Si", 0.8333, 0.0, 0.433], ["Si", 0.6667, 0.1667, 0.433], ["Si", 0.8333, 0.5, 0.433], ["Si", 0.0, 0.8333, 0.433], ["Si", 0.0, 0.3333, 0.433], ["C", 1.0, 0.5, 0.4194], ["C", 0.1667, 0.8333, 0.4194], ["C", 0.0, 0.0, 0.4194], ["C", 0.1667, 0.3333, 0.4194], ["C", 0.3333, 0.6667, 0.4194], ["C", 0.3333, 0.1667, 0.4194], ["C", 0.5, 0.5, 0.4194], ["C", 0.6667, 0.8333, 0.4194], ["C", 0.5, 1.0, 0.4194], ["C", 0.6667, 0.3333, 0.4194], ["C", 0.8333, 0.6667, 0.4194], ["C", 0.8333, 0.1667, 0.4194], ["Si", 1.0, 0.5, 0.3781], ["Si", 0.1667, 0.8333, 0.3781], ["Si", 0.0, 0.0, 0.3781], ["Si", 0.1667, 0.3333, 0.3781], ["Si", 0.3333, 0.6667, 0.3781], ["Si", 0.3333, 0.1667, 0.3781], ["Si", 0.5, 0.5, 0.3781], ["Si", 0.6667, 0.8333, 0.3781], ["Si", 0.5, 1.0, 0.3781], ["Si", 0.6667, 0.3333, 0.3781], ["Si", 0.8333, 0.6667, 0.3781], ["Si", 0.8333, 0.1667, 0.3781], ["C", 0.1667, 0.6667, 0.3643], ["C", 0.3333, 0.0, 0.3643], ["C", 0.1667, 0.1667, 0.3643], ["C", 0.3333, 0.5, 0.3643], ["C", 0.5, 0.8333, 0.3643], ["C", 0.5, 0.3333, 0.3643], ["C", 0.6667, 0.6667, 0.3643], ["C", 0.8333, 0.0, 0.3643], ["C", 0.6667, 0.1667, 0.3643], ["C", 0.8333, 0.5, 0.3643], ["C", 0.0, 0.8333, 0.3643], ["C", 0.0, 0.3333, 0.3643], ["H", 0.1667, 0.6667, 0.341], ["H", 0.3333, 0.0, 0.341], ["H", 0.1667, 0.1667, 0.341], ["H", 0.3333, 0.5, 0.341], ["H", 0.5, 0.8333, 0.341], ["H", 0.5, 0.3333, 0.341], ["H", 0.6667, 0.6667, 0.341], ["H", 0.8333, 0.0, 0.341], ["H", 0.6667, 0.1667, 0.341], ["H", 0.8333, 0.5, 0.341], ["H", 0.0, 0.8333, 0.341], ["H", 0.0, 0.3333, 0.341], ["Si", 0.998, 0.5024, 0.0001], ["Si", 0.163, 0.8317, 0.9992], ["Si", 0.9975, 0.9969, 0.9996], ["Si", 0.1665, 0.3337, 0.0006], ["Si", 0.3318, 0.6639, 0.9987], ["Si", 0.3328, 0.1662, 0.0003], ["Si", 0.4981, 0.5002, 0.0013], ["Si", 0.6664, 0.8368, 0.0004], ["Si", 0.4994, 0.9987, 0.9995], ["Si", 0.6693, 0.3342, 0.0006], ["Si", 0.832, 0.6694, 0.9986], ["Si", 0.8338, 0.1704, 0.001], ["C", 0.1669, 0.667, 0.0129], ["C", 0.3325, 0.9991, 0.0127], ["C", 0.1657, 0.1655, 0.0133], ["C", 0.3319, 0.5, 0.0143], ["C", 0.4976, 0.8321, 0.0131], ["C", 0.4999, 0.3326, 0.0136], ["C", 0.6662, 0.6691, 0.0134], ["C", 0.8334, 0.0022, 0.0135], ["C", 0.6651, 0.1654, 0.014], ["C", 0.833, 0.5028, 0.0136], ["C", 0.9987, 0.8327, 0.0137], ["C", 0.0, 0.3359, 0.0137], ["Si", 0.1668, 0.6666, 0.0545], ["Si", 0.3331, 0.9996, 0.0545], ["Si", 0.1665, 0.1662, 0.0547], ["Si", 0.3329, 0.5003, 0.0551], ["Si", 0.4991, 0.8327, 0.0546], ["Si", 0.4998, 0.3329, 0.0549], ["Si", 0.667, 0.6674, 0.0547], ["Si", 0.8333, 0.0002, 0.0549], ["Si", 0.666, 0.1661, 0.055], ["Si", 0.8335, 0.501, 0.0547], ["Si", 0.9997, 0.8329, 0.0547], ["Si", 1.0, 0.334, 0.055], ["C", 0.1667, 0.5, 0.0685], ["C", 0.3333, 0.8333, 0.0685], ["C", 0.1667, 1.0, 0.0685], ["C", 0.3333, 0.3333, 0.0685], ["C", 0.5, 0.6667, 0.0685], ["C", 0.5, 0.1667, 0.0685], ["C", 0.6667, 0.5, 0.0685], ["C", 0.8333, 0.8333, 0.0685], ["C", 0.6667, 1.0, 0.0685], ["C", 0.8333, 0.3333, 0.0685], ["C", 0.0, 0.6667, 0.0685], ["C", 0.0, 0.1667, 0.0685], ["Si", 0.1667, 0.5, 0.1098], ["Si", 0.3333, 0.8333, 0.1098], ["Si", 0.1667, 1.0, 0.1098], ["Si", 0.3333, 0.3333, 0.1098], ["Si", 0.5, 0.6667, 0.1098], ["Si", 0.5, 0.1667, 0.1098], ["Si", 0.6667, 0.5, 0.1098], ["Si", 0.8333, 0.8333, 0.1098], ["Si", 0.6667, 1.0, 0.1098], ["Si", 0.8333, 0.3333, 0.1098], ["Si", 0.0, 0.6667, 0.1098], ["Si", 0.0, 0.1667, 0.1098], ["C", 0.1667, 0.6667, 0.1236], ["C", 0.3333, 0.0, 0.1236], ["C", 0.1667, 0.1667, 0.1236], ["C", 0.3333, 0.5, 0.1236], ["C", 0.5, 0.8333, 0.1236], ["C", 0.5, 0.3333, 0.1236], ["C", 0.6667, 0.6667, 0.1236], ["C", 0.8333, 0.0, 0.1236], ["C", 0.6667, 0.1667, 0.1236], ["C", 0.8333, 0.5, 0.1236], ["C", 0.0, 0.8333, 0.1236], ["C", 0.0, 0.3333, 0.1236], ["Si", 0.1667, 0.6667, 0.1648], ["Si", 0.3333, 0.0, 0.1648], ["Si", 0.1667, 0.1667, 0.1648], ["Si", 0.3333, 0.5, 0.1648], ["Si", 0.5, 0.8333, 0.1648], ["Si", 0.5, 0.3333, 0.1648], ["Si", 0.6667, 0.6667, 0.1648], ["Si", 0.8333, 0.0, 0.1648], ["Si", 0.6667, 0.1667, 0.1648], ["Si", 0.8333, 0.5, 0.1648], ["Si", 0.0, 0.8333, 0.1648], ["Si", 0.0, 0.3333, 0.1648], ["C", 1.0, 0.5, 0.1784], ["C", 0.1667, 0.8333, 0.1784], ["C", 0.0, 0.0, 0.1784], ["C", 0.1667, 0.3333, 0.1784], ["C", 0.3333, 0.6667, 0.1784], ["C", 0.3333, 0.1667, 0.1784], ["C", 0.5, 0.5, 0.1784], ["C", 0.6667, 0.8333, 0.1784], ["C", 0.5, 1.0, 0.1784], ["C", 0.6667, 0.3333, 0.1784], ["C", 0.8333, 0.6667, 0.1784], ["C", 0.8333, 0.1667, 0.1784], ["Si", 1.0, 0.5, 0.2197], ["Si", 0.1667, 0.8333, 0.2197], ["Si", 0.0, 0.0, 0.2197], ["Si", 0.1667, 0.3333, 0.2197], ["Si", 0.3333, 0.6667, 0.2197], ["Si", 0.3333, 0.1667, 0.2197], ["Si", 0.5, 0.5, 0.2197], ["Si", 0.6667, 0.8333, 0.2197], ["Si", 0.5, 1.0, 0.2197], ["Si", 0.6667, 0.3333, 0.2197], ["Si", 0.8333, 0.6667, 0.2197], ["Si", 0.8333, 0.1667, 0.2197], ["C", 0.1667, 0.6667, 0.2335], ["C", 0.3333, 0.0, 0.2335], ["C", 0.1667, 0.1667, 0.2335], ["C", 0.3333, 0.5, 0.2335], ["C", 0.5, 0.8333, 0.2335], ["C", 0.5, 0.3333, 0.2335], ["C", 0.6667, 0.6667, 0.2335], ["C", 0.8333, 0.0, 0.2335], ["C", 0.6667, 0.1667, 0.2335], ["C", 0.8333, 0.5, 0.2335], ["C", 0.0, 0.8333, 0.2335], ["C", 0.0, 0.3333, 0.2335], ["H", 0.1667, 0.6667, 0.2568], ["H", 0.3333, 0.0, 0.2568], ["H", 0.1667, 0.1667, 0.2568], ["H", 0.3333, 0.5, 0.2568], ["H", 0.5, 0.8333, 0.2568], ["H", 0.5, 0.3333, 0.2568], ["H", 0.6667, 0.6667, 0.2568], ["H", 0.8333, 0.0, 0.2568], ["H", 0.6667, 0.1667, 0.2568], ["H", 0.8333, 0.5, 0.2568], ["H", 0.0, 0.8333, 0.2568], ["H", 0.0, 0.3333, 0.2568], ["Mg", 0.8217, 0.5281, 0.8302], ["Hf", 0.7157, 0.5837, 0.8952], ["O", 0.837, 0.3823, 0.8558], ["O", 0.7482, 0.8257, 0.7882], ["O", 0.3268, 0.1641, 0.6344], ["O", 0.0882, 0.3583, 0.7995], ["Mg", 0.8315, 0.8273, 0.6578], ["O", 0.6655, 0.8467, 0.9639], ["O", 0.4329, 0.8344, 0.8302], ["O", 0.0635, 0.1619, 0.7487], ["O", 0.4844, 0.2129, 0.8552], ["O", 0.8285, 0.181, 0.9648], ["Mg", 0.6628, 0.2308, 0.8735], ["Mg", 0.8264, 0.3507, 0.9384], ["Mg", 0.4928, 0.3899, 0.8309], ["O", 0.3386, 0.3633, 0.8573], ["O", 0.8657, 0.4248, 0.7985], ["O", 0.5932, 0.2317, 0.7492], ["Hf", 0.8313, 0.3265, 0.6633], ["Hf", 0.2226, 0.7242, 0.8308], ["O", 0.0113, 0.6706, 0.8525], ["Mg", 0.3409, 0.8287, 0.6654], ["O", 0.6669, 0.3325, 0.6334], ["Mg", 0.5157, 0.3455, 0.949], ["O", 0.8292, 0.9843, 0.6813], ["O", 0.8349, 0.5017, 0.6799], ["Mg", 0.8374, 0.8484, 0.9363], ["Mg", 0.4951, 0.1581, 0.6531], ["Hf", 0.4999, 0.5076, 0.7091], ["O", 0.1987, 0.6889, 0.7885], ["Mg", 0.5128, 0.1871, 0.7085], ["O", 0.9876, 0.2311, 0.853], ["Hf", 0.6219, 0.6325, 0.7731], ["Mg", 0.5031, 0.6746, 0.6567], ["O", 0.6768, 0.5449, 0.8537], ["O", 0.664, 0.1063, 0.8392], ["O", 0.5292, 0.6882, 0.7376], ["O", 0.6402, 0.6945, 0.9142], ["O", 0.9966, 0.5057, 0.9638], ["Mg", 0.0437, 0.4999, 0.7749], ["O", 0.8373, 0.6819, 0.9631], ["O", 0.1699, 0.8363, 0.635], ["O", 0.9484, 0.533, 0.7402], ["O", 0.1623, 0.6489, 0.6816], ["Hf", 0.3557, 0.2388, 0.886], ["O", 0.3459, 0.0227, 0.6834], ["O", 0.5049, 0.3461, 0.6854], ["O", 0.3326, 0.6487, 0.9626], ["O", 0.1756, 0.344, 0.6338], ["O", 0.176, 0.5453, 0.8535], ["Hf", 0.0099, 0.505, 0.8818], ["Hf", 0.1185, 0.8457, 0.8841], ["O", 0.6705, 0.8317, 0.633], ["Mg", 0.3277, 0.9874, 0.9442], ["O", 0.4233, 0.5863, 0.7904], ["O", 0.5303, 0.3818, 0.9079], ["Hf", 0.6924, 0.0342, 0.9376], ["Mg", 0.6622, 0.0899, 0.7558], ["Mg", 0.3215, 0.3277, 0.6583], ["O", 0.997, 0.4895, 0.6338], ["O", 0.1509, 0.1552, 0.6862], ["Mg", 0.1866, 0.5065, 0.6572], ["Mg", 0.6642, 0.995, 0.6571], ["O", 0.3346, 0.1665, 0.9632], ["Mg", 0.4505, 0.0253, 0.8409], ["O", 0.4028, 0.3824, 0.7447], ["Mg", 0.8766, 0.0172, 0.7691], ["O", 0.6621, 0.6646, 0.6836], ["Hf", 0.9733, 0.1412, 0.7056], ["Hf", 0.2198, 0.3354, 0.7697], ["O", 0.1698, 0.1961, 0.9055], ["Mg", 0.9874, 0.1849, 0.8943], ["Mg", 0.7617, 0.4372, 0.7617], ["O", 0.3183, 0.2713, 0.798], ["O", 0.8352, 0.6647, 0.6334], ["Mg", 0.6217, 0.9319, 0.8095], ["O", 0.4956, 0.4967, 0.9659], ["O", 0.3487, 0.4987, 0.683], ["O", 0.7893, 0.1102, 0.7902], ["O", 0.9858, 0.3263, 0.6914], ["O", 0.2415, 0.9129, 0.8465], ["O", 0.2029, 0.5063, 0.7468], ["O", 0.1616, 0.8308, 0.9635], ["Mg", 0.1527, 0.1634, 0.9466], ["O", 0.8211, 0.1715, 0.6338], ["O", 0.5016, 0.4984, 0.6336], ["Mg", 0.009, 0.6622, 0.6575], ["O", 0.5153, 0.8375, 0.6816], ["O", 0.6727, 0.3348, 0.9652], ["O", 0.5067, 0.9076, 0.7708], ["O", 0.8347, 0.0155, 0.915], ["O", 0.1648, 0.3319, 0.9651], ["O", 0.0171, 0.3747, 0.9122], ["Mg", 0.6583, 0.8536, 0.709], ["Mg", 0.0849, 0.5184, 0.714], ["O", 0.6542, 0.1728, 0.6818], ["O", 0.0082, 0.9837, 0.6341], ["Mg", 0.669, 0.5024, 0.6568], ["O", 0.1378, 0.6972, 0.9057], ["O", 0.7088, 0.577, 0.7393], ["O", 0.9294, 0.7867, 0.904], ["O", 0.6788, 0.1746, 0.9127], ["O", 0.9949, 0.9955, 0.9641], ["O", 0.3385, 0.6697, 0.6335], ["Mg", 0.5116, 0.6603, 0.9458], ["Hf", 0.8659, 0.2556, 0.8229], ["O", 0.4999, 0.9951, 0.963], ["Mg", 0.1517, 0.4837, 0.9447], ["Mg", 0.1833, 0.3726, 0.8389], ["Mg", 0.9915, 0.6727, 0.9406], ["O", 0.7843, 0.0316, 0.7332], ["O", 0.8469, 0.5061, 0.9105], ["Mg", 0.878, 0.6367, 0.7127], ["Mg", 0.4695, 0.286, 0.7719], ["Hf", 0.1572, 0.9916, 0.6659], ["O", 0.2875, 0.0199, 0.9038], ["Hf", 0.372, 0.7006, 0.7649], ["O", 0.9944, 0.8152, 0.6848], ["O", 0.6259, 0.4622, 0.7942], ["O", 0.4988, 0.9962, 0.6331]]}, "definitions": "The barrier for holes is the channel's valence edge less the insulator's, and that for electrons is the insulator's conduction edge less the channel's. By our own rule, the glass's valence edge passes over one filled level for every 20 anions, which in oxides usually puts it 0.2 to 0.7 eV under the highest, and with nitrogen can put it further. Its conduction edge passes over up to as many empty levels that are spread over fewer than ten atoms.", "run_times": ["r²SCAN and HSE06 on the channel's crystal (8 atoms): 8 s on 16 vCPUs (Intel Xeon).", "melt, quench and vibrations of the glass with PET-MAD, 6 runs (115 atoms): 2,476 to 5,601 s each on 4 vCPUs (AMD EPYC).", "r²SCAN relaxation of the glass in the DFT code, 6 runs (115 atoms): 113 to 581 s each on 16 vCPUs (AMD EPYC, Intel Xeon).", "levels of the glass in the DFT code, once with HSE06 and twice with dielectric-dependent PBE0, 6 runs (115 atoms): 352 to 670 s each on 16 vCPUs (AMD EPYC, Intel Xeon).", "melt and quench of the insulator on the channel with PET-MAD, 10 runs (288 atoms): 747 to 1,734 s each on 16 vCPUs (AMD EPYC, Intel Xeon).", "r²SCAN relaxation of the stack in the DFT code, 10 runs (384 atoms): 267 to 905 s each on 16 vCPUs (Intel Xeon)."]}